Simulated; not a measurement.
{"title": "A matched pair for the selective deposition of Ru: Ru(tmm)(CO)₃, with EtOH as the inhibitor, on Ru(0001) and on ZrO₂", "precursor": "Ru(tmm)(CO)₃ [tricarbonyl(trimethylenemethane)ruthenium]", "inhibitor": "EtOH [ethanol]", "co-reactant": "H₂ [hydrogen]", "series": ["Selective deposition: Ru(tmm)(CO)₃ [tricarbonyl(trimethylenemethane)ruthenium], after each inhibitor, on two surfaces. The first is bare Ru(0001), and the second is hydroxylated monoclinic ZrO₂(-111), with 4.5 bridging OH per nm²", "Selective deposition: Ru(tmm)(CO)₃ [tricarbonyl(trimethylenemethane)ruthenium], after EtOH [ethanol], on two surfaces. The first is bare Ru(0001), and the second is each member in turn"], "method": "Plane-wave PAW DFT, on periodic slabs. Learned potentials quenched any glass and proposed the poses and paths, and r²SCAN+rVV10 refined the lowest, so it gives the structures, bond lengths and charges. The other functionals' energies are single points on those structures, with hybrids only where the slab has a gap. A lower pose or path may exist, and only a few sorts of first reaction were searched. On a layer those were up to three sorts at what is left of the surface, and one attack on the inhibitor.", "known_errors": "Such calculations failed our test of whether they predict a measured selectivity. A kinetic rule, which we fixed beforehand, turned their energies into a call of growth on one surface, on the other, or with no selectivity. It was right for 22 of 50 published cases (44%), where always saying “no selectivity” is right for 25. Of the 25 selective cases it got 6 and had 3 backwards, and it called 9 of the other 25 selective. Where all the functionals agreed it was right for 19 of 38. On 24 further cases it got 11, as does that same guess. This tests the slabs, the energies and that rule together, and says nothing of any one energy's accuracy. The simpler comparisons of rates that are given here weren't tested themselves, and neither they nor the methods' agreement should be read as a forecast of whether or where a film grows. Each surface is one small, ideal patch, which is taken to stay as it is. A rate is that of the most reactive site that was found, however scarce, so a face with few such sites can seem as reactive as one with many. Steps, grain boundaries, dirt, later reactions, the precursor's decomposition in the gas and the growth of nuclei are left out, so a ratio of first steps' rates isn't a film's selectivity. This method's transition states missed our check against measurements: r²SCAN+rVV10 put 18 of 19, mostly of small molecules on silicon and metals, lower against the gas than experiments do, and was off by 0.38 eV on average (76% of their mean size, or 3.7 decades in a rate at 250 °C), and rev-vdW-DF2 by 0.30 eV (59%). A second check judged r²SCAN+rVV10's mean errors by pass marks that we fixed beforehand. Its measurements are mostly of small molecules, and its desorptions mostly of weakly bound ones, near 200 K. The 55 free-energy barriers to desorption from metals were 22% off, mostly too high, which passes, but is no better than guessing one value for all (rev-vdW-DF2 was 30% off, mostly too low, and misses). Without Au and Ag r²SCAN+rVV10's error is 32%, which would miss. The 31 on bare oxides and graphite were 18% off, which passes (rev-vdW-DF2 was 29% off, and misses). The 20 prefactors of desorption were 1.5 decades off, mostly too high, which only just passes, but is no better than guessing one value for all. The 16 free-energy barriers to a first reaction on metals were 26% off, mostly too low, which misses (rev-vdW-DF2 was 26% off, mostly too low, and misses). The 14 free-energy barriers to a layer's decomposition on metals were 51% off, mostly too high, which misses, and is no better than guessing one value for all (rev-vdW-DF2 was 50% off, and misses). The worst was four times too high, in a perfect layer that left its fragments no free site, and 3 more layers gave no value. The 10 chances that a precursor reacts at a collision were 4.2 decades off, too high in 8, which misses, and is no better than guessing one value for all (rev-vdW-DF2 was 4.0 decades off, too high in 8, and misses). About half of those references are our estimates from the dose that saturates a face, whereas the calculation is for its best site. The 12 chances that H₂ or CH₄ reacts at a collision with a metal were 1.6 decades off, too high in 12, which passes (rev-vdW-DF2 was 1.0 decades off, too high in 10, and passes). The 43 full layers' densities were 27% off, which misses. On metals the outcome was right for 42 of 43 molecules that react on heating, and 18 of 27 that leave whole, which misses. Another 5 of its slowest cases hadn't ended. No rate was checked for a precursor of Mo, Ru or Hf, on a native oxide, or for any precursor on a layer.", "definitions": "Energies are electronic ones, in eV, with no zero-point term. A binding energy, a top and a reaction energy count from the surface and the molecule apart, and are negative where they lie lower. A reaction's top is its highest saddle, or what stands in for one, and its products may lie higher still. Its barrier is that top above the whole molecule's bound state, as it's given. No barrier was searched between that state and the gas or a path's start, so the desorption barrier is taken as the binding's size. A reaction's values are those of the site where its path was followed, and its product may lie lower at another. A table of the fastest reaction's rates takes each method's own fastest at each temperature. But on a layer each reaction's way in from the gas was followed too, and gives the top where it's the harder step. A layer's loss counts from the intact layer, with any co-reactant apart. It's that of one of the better-held molecules, so a weaker one may go sooner, and the last ones later. A method that has no value for it is given r²SCAN+rVV10's in the fates. Those and the uptakes are a freshly dosed layer's, before any co-reactant. A star marks what is bound to the surface, and ·H a molecule or ligand that has taken up a hydrogen.", "rates": {"about": "Rates are by transition-state theory, from each named method's energies on r²SCAN+rVV10's structures, with a value for each temperature. The spread is the range of the methods' logarithms. rev-vdW-DF2 and optB88-vdW are close kin, so their agreement shows little. Gases are ideal, with their translation, rigid rotation, symmetry number and spin. Calculated vibrations are r²SCAN+rVV10's harmonic ones, of the whole molecule and of the surface's light atoms that it engages. A small imaginary one counts as real, and any under 50 cm⁻¹ is raised to that. Estimated vibrations come from a rule of ours, which turns a gas's rigid motions into soft vibrations and is fitted to calculated ones, so their prefactors are only typical ones. On 919 calculated states, most of them outside that fit, it misses the free energy's thermal part by 12% on average (about 13-fold in a rate at 280 °C), and by far more with bulky ligands, so it's shifted to match a like calculated state where there is one. For a bulky precursor that is bonded or reacting on an insulator's layer, that shift instead comes from fits of ours to how tightly its structure is held, made on about 4,000 calculated states. With each face left out in turn, they miss those states' thermal part by 5% on average (about threefold in a rate at 250 °C). They're less sure in the most crowded states, and at a top that is no saddle. On a conductor's layer the same fits are used, and are less sure, since they were made on insulators. They're corrected there by half of their mean miss on the clean face, for that precursor or else for others. Every site is taken to cover 0.2 nm², to match the calculated one, to ignore its neighbours and to trap each molecule that strikes it while it's empty. Desorption follows from that by detailed balance. “At once” marks a constant over kT/h, about 10¹³ s⁻¹, where this theory fails and no spread is given. A reaction's rate is how fast an unreacted site is converted for good, if that were its only reaction. A product can fall back until its by-product leaves, or until a further step uses it up, which is assumed to take a second. Only the time that a site spends unreacted is counted, unless a reaction's note says otherwise, so a rate can exceed that step's. A reaction with no barrier, whose product lies below the bound molecule, is taken straight from the gas, with no wait as that molecule, so its rate is an upper limit. A layer's group that leaves as a molecule counts as lost only once it's in the gas. An H atom that splits off an arriving molecule on a metal is assumed not to return. The rate includes the wait for a molecule, so it can't exceed the collisions, and methods that all reach that limit may still differ on the barrier. Tunnelling, other conformers and a weakly bound molecule's free gliding are left out, so the spread isn't the whole error. These are single steps on an ideal face, and not rates of growth.", "celsius": [150, 250, 350], "pressures_Pa": {"inhibitor": 100, "co-reactant": 100}}, "surfaces": {"Ru(0001)": {"is": "bare Ru(0001)", "work_function_eV": {"r²SCAN+rVV10": 5.15}}, "ZrO₂": {"is": "hydroxylated monoclinic ZrO₂(-111), with 4.5 bridging OH per nm²", "note": "Every OH bridges two Zr, whereas half of those on the like face of HfO₂ are terminal, so the two differ in their sites as well as their cation.", "slab's_band_edges_from_the_vacuum_eV": {"r²SCAN+rVV10": {"highest_filled": -6.52, "lowest_empty": -2.09}, "HSE06-D3(BJ)": {"highest_filled": -7.22, "lowest_empty": -1.67}}}}, "precursor_on_the_clean_surfaces": {"Ru(0001)": {"doubts": ["Some of these results are doubtful; see the notes after them."], "whole_molecule": {"held_by": "10 bonds between its C and the face's Ru, 3 bonds between its Ru and the face's Ru and 1 bond between its O and the face's Ru", "shortest_distances_Å": {"its C to the face's Ru": 2.0, "its Ru to the face's Ru": 2.66, "its O to the face's Ru": 2.19}, "its_most_stretched_bond": "Ru–C, by 61%", "bader_charge_of_the_bound_molecule_e": -1.39, "binding_energy_eV": {"r²SCAN+rVV10": -4.17, "rev-vdW-DF2": -3.54, "optB88-vdW": -3.2, "spread": "0.97 eV (23%)"}, "vibrations": "calculated", "desorption": {"log10_prefactor_per_second_at_250_C": 18.9, "log10_rate_constant_per_second": {"r²SCAN+rVV10": [-32.3, -22.5, -15.8], "rev-vdW-DF2": [-24.7, -16.3, -10.7], "optB88-vdW": [-20.7, -13.1, -8.0], "spread": [11.6, 9.4, 7.8]}}}, "fastest_reaction_by_r²SCAN+rVV10_at_250_C": {"equation": "Ru(tmm)(CO)₃ → C₇H₅O₃Ru* + H*, by C–H scission", "doubts": ["Its top is the highest structure on the lowest way through all that DFT's search calculated, and may be no true saddle.", "Some of these results are doubtful; see the notes after them."], "sort": "scission of one of its C–H bonds", "lengths_at_its_top_Å": {"C–H, parting": 1.57}, "bader_charge_of_the_gas's_atoms_at_its_end_e": -1.74, "reaction_energy_eV": {"r²SCAN+rVV10": -4.55, "rev-vdW-DF2": -3.88, "optB88-vdW": -3.49, "spread": "1.06 eV (23%)"}, "vibrations": "calculated", "log10_prefactor_per_second_at_250_C": 13.1, "notes_on_the_results": {"doubts": ["An approximate top stands in for its transition state, so its rate is rough."]}}, "other_reactions": [{"equation": "Ru(tmm)(CO)₃ → Ru(tmm)(CO)₂* + CO*", "doubts": ["Some of these results are doubtful; see the notes after them."], "r²SCAN+rVV10": {"reaction_energy_eV": -4.26}, "notes_on_the_results": {"doubts": ["At 250 °C its product mostly falls back.", "Its top has no imaginary vibration among the atoms that were moved, so it's very flat, or needs more of the face to move.", "Its reaction energy is that of a lower form of the product, to which no way was calculated."]}}], "notes_on_the_results": {"doubts": ["The bound molecule has a bond far longer than in the gas (Ru–C, by 61%), so it's only loosely called whole. Its binding, and the barriers that count from it, are those of a molecule that has already opened or partly come apart."]}}, "ZrO₂": {"whole_molecule": {"held_by": "1 bond between its O and the face's Zr", "shortest_distances_Å": {"its O to the face's Zr": 2.66}, "bader_charge_of_the_bound_molecule_e": -0.01, "binding_energy_eV": {"r²SCAN+rVV10": -0.78, "rev-vdW-DF2": -0.59, "optB88-vdW": -0.81, "HSE06-D3(BJ)": -0.89, "ωB97M-V": -0.82, "spread": "0.30 eV (38%)"}, "vibrations": "calculated", "desorption": {"log10_prefactor_per_second_at_250_C": 17.4, "log10_rate_constant_per_second": {"r²SCAN+rVV10": [9.4, 11.0, 12.0], "rev-vdW-DF2": [11.8, 12.9, "at once"], "optB88-vdW": [9.1, 10.7, 11.8], "HSE06-D3(BJ)": [8.2, 11.2], "ωB97M-V": [8.9, 10.6, 11.7]}}}, "fastest_reaction_by_r²SCAN+rVV10_at_250_C": {"equation": "O–H* + Ru(tmm)(CO)₃ → O–Ru(CO)₃(tmm·H)*", "doubts": ["Some of these results are doubtful; see the notes after them."], "sort": "addition of the face's O–H to its tmm ligand and its Ru", "lengths_at_its_top_Å": {"O–H, parting": 0.97, "H–C, forming": 2.13, "Ru–O, forming": 2.7}, "bader_charge_of_the_gas's_atoms_at_its_end_e": 0.59, "reaction_energy_eV": {"r²SCAN+rVV10": -0.71, "rev-vdW-DF2": -0.53, "optB88-vdW": -0.81, "HSE06-D3(BJ)": -0.79, "ωB97M-V": -0.65, "spread": "0.28 eV (39%)"}, "vibrations": "calculated", "log10_prefactor_per_second_at_250_C": 13.1, "notes_on_the_results": {"doubts": ["By r²SCAN+rVV10 at 250 °C its product mostly falls back, so its rate rests on the assumed further step, and would be higher if that is quicker.", "A path with a saddle 0.37 eV lower was passed over, for its poorer product or its other stages.", "Its reaction energy is that of a lower form of the product, to which no way was calculated."]}}, "other_reactions": [{"equation": "Ru(tmm)(CO)₃ → RuC₇H₆O₃*, with new covalent bonds", "doubts": ["Some of these results are doubtful; see the notes after them."], "r²SCAN+rVV10": {"reaction_energy_eV": -0.58}, "notes_on_the_results": {"doubts": ["At 250 °C its product mostly falls back.", "Its reaction energy is that of a lower form of the product, to which no way was calculated."]}}, {"equation": "Ru(tmm)(CO)₃ → Ru(tmm)(CO)₂* + CO", "r²SCAN+rVV10": {"reaction_energy_with_the_by_product_in_the_gas_eV": 0.45}}]}}, "inhibitor_on_the_clean_surfaces": {"Ru(0001)": {"whole_molecule": {"held_by": "1 bond between its O and the face's Ru", "shortest_distances_Å": {"its O to the face's Ru": 2.25}, "bader_charge_of_the_bound_molecule_e": 0.02, "binding_energy_eV": {"r²SCAN+rVV10": -1.01, "rev-vdW-DF2": -0.82, "optB88-vdW": -0.85, "spread": "0.19 eV (19%)"}, "vibrations": "calculated", "desorption": {"log10_prefactor_per_second_at_250_C": 16.4, "log10_rate_constant_per_second": {"r²SCAN+rVV10": [5.4, 7.5, 8.9], "rev-vdW-DF2": [7.6, 9.3, 10.5], "optB88-vdW": [7.2, 9.0, 10.2], "spread": [2.2, 1.8, 1.6]}}}, "fastest_reaction_by_r²SCAN+rVV10_at_250_C": {"equation": "EtOH → C₂H₅O* + H*, by C–H scission", "doubts": ["Some of these results are doubtful; see the notes after them."], "sort": "scission of one of its C–H bonds", "lengths_at_its_top_Å": {"C–H, parting": 1.52}, "bader_charge_of_the_gas's_atoms_at_its_end_e": -0.55, "reaction_energy_eV": {"r²SCAN+rVV10": -1.32, "rev-vdW-DF2": -1.01, "optB88-vdW": -0.89, "spread": "0.43 eV (33%)"}, "vibrations": "calculated", "log10_prefactor_per_second_at_250_C": 12.0, "notes_on_the_results": {"doubts": ["By r²SCAN+rVV10 at 250 °C its H could return within a second, so its rate holds only if that H is carried off."]}}, "other_reactions": [{"equation": "EtOH → OEt* + H*, by O–H scission", "r²SCAN+rVV10": {"reaction_energy_eV": -1.74}}]}, "ZrO₂": {"doubts": ["Some of these results are doubtful; see the notes after them."], "whole_molecule": {"held_by": "1 bond between its O and the face's Zr and 1 hydrogen bond between its H and the face's O", "shortest_distances_Å": {"its O to the face's Zr": 2.24, "its H to the face's O": 1.48}, "its_most_stretched_bond": "O–H, by 9%", "bader_charge_of_the_bound_molecule_e": 0.0, "binding_energy_eV": {"r²SCAN+rVV10": -1.38, "rev-vdW-DF2": -1.24, "optB88-vdW": -1.33, "HSE06-D3(BJ)": -1.44, "ωB97M-V": -1.35, "spread": "0.20 eV (14%)"}, "vibrations": "calculated", "desorption": {"log10_prefactor_per_second_at_250_C": 17.2, "log10_rate_constant_per_second": {"r²SCAN+rVV10": [1.5, 4.5], "rev-vdW-DF2": [3.2, 5.9, 7.7], "optB88-vdW": [2.1, 5.0, 6.9], "HSE06-D3(BJ)": [0.8, 4.0, 6.1], "ωB97M-V": [1.9, 4.8, 6.8]}}}, "fastest_reaction_by_r²SCAN+rVV10_at_250_C": {"equation": "OH* + EtOH → OEt* + H₂O", "doubts": ["Some of these results are doubtful; see the notes after them."], "sort": "condensation of its O–H with the face's O–H group", "reaction_energy_with_the_by_product_in_the_gas_eV": {"r²SCAN+rVV10": -0.1, "rev-vdW-DF2": -0.11, "optB88-vdW": -0.17, "HSE06-D3(BJ)": -0.19, "ωB97M-V": -0.09, "spread": "0.10 eV (100%)"}, "desorption_barrier_of_the_by_product_eV": {"r²SCAN+rVV10": 1.33, "optB88-vdW": 1.22, "HSE06-D3(BJ)": 1.27, "ωB97M-V": 1.3}, "vibrations": "calculated", "notes_on_the_results": {"doubts": ["No barrier was found on the path to its product, so its rate is an upper limit."]}}, "other_reactions": [{"equation": "EtOH → OEt* + H*, by O–H scission", "doubts": ["Some of these results are doubtful; see the notes after them."], "r²SCAN+rVV10": {"reaction_energy_eV": -1.0}, "notes_on_the_results": {"doubts": ["At 250 °C its product mostly falls back.", "Another proposed path, which might be lower, came to nothing in DFT."]}}], "notes_on_the_results": {"doubts": ["The face has rearranged under the bound molecule, in that 1 of its Zr–O bonds parted. The binding includes that, and no barrier to it was searched for."]}}}, "inhibitor_layers": {"Ru(0001)": {"form": "a layer of C₂H₅O from EtOH, held by O–Ru bonds (EtOH → C₂H₅O* + ½ H₂)", "molecules_in_the_cell": 9, "molecules_per_nm2": 5.7, "height_Å": 4.6, "bonds_to_the_face": {"O–Ru": {"for_each_molecule": 2.6, "mean_Å": 2.17}}, "share_of_the_face_hidden_from_above": 0.93, "widest_opening_from_above_Å": 1.1, "widest_opening_with_one_missing_Å": 1.6, "energy_of_adding_the_first_eV": {"r²SCAN+rVV10": -1.15, "rev-vdW-DF2": -1.01, "optB88-vdW": -1.08, "spread": "0.14 eV (12%)"}, "loss_by_heat": {"equation": "C₂H₅O* → C₂H₄O + H*", "doubts": ["Some of these results are doubtful; see the notes after them."], "note": "In r²SCAN+rVV10 its top is crossed far faster than this, and the rate is set by the escape of what leaves.", "reaction_energy_with_the_by_product_adsorbed_eV": {"r²SCAN+rVV10": -0.02, "rev-vdW-DF2": -0.02, "optB88-vdW": 0.07, "spread": "0.09 eV"}, "reaction_energy_with_the_by_product_in_the_gas_eV": {"r²SCAN+rVV10": 1.34, "rev-vdW-DF2": 1.13, "optB88-vdW": 1.29, "spread": "0.21 eV (16%)"}, "vibrations": "calculated", "log10_rate_per_molecule_per_second": {"r²SCAN+rVV10": [3.2, 6.1, 8.0], "rev-vdW-DF2": [5.7, 8.0, 9.2], "optB88-vdW": [4.8, 7.2, 8.6], "spread": [2.5, 1.9, 1.2]}, "notes_on_the_results": {"doubts": ["The layer is crowded, in that its weakest molecule gains 0.6 eV less than a lone one in r²SCAN+rVV10. Any one molecule's loss can relieve that, so a fast loss may only thin the layer."]}}}, "ZrO₂": {"form": "a layer of C₂H₅O from EtOH, held by O–Zr bonds, in place of some of the face's OH (EtOH + OH* → C₂H₅O* + H₂O)", "molecules_in_the_cell": 6, "molecules_per_nm2": 4.5, "height_Å": 3.0, "bonds_to_the_face": {"O–Zr": {"for_each_molecule": 1.8, "mean_Å": 2.23}}, "share_of_the_face_hidden_from_above": 0.75, "widest_opening_from_above_Å": 2.5, "widest_opening_with_one_missing_Å": 3.4, "energy_of_adding_the_first_eV": {"r²SCAN+rVV10": -0.2, "rev-vdW-DF2": -0.17, "optB88-vdW": -0.24, "HSE06-D3(BJ)": -0.24, "ωB97M-V": -0.22, "spread": "0.07 eV (35%)"}, "loss_by_heat": {"equation": "C₂H₅O* → C₂H₄ + O* + H*", "reaction_energy_with_the_by_product_in_the_gas_eV": {"r²SCAN+rVV10": 1.34, "rev-vdW-DF2": 1.24, "optB88-vdW": 1.33, "HSE06-D3(BJ)": 1.36, "ωB97M-V": 1.32, "spread": "0.12 eV (9%)"}, "vibrations": "calculated", "log10_rate_per_molecule_per_second": {"r²SCAN+rVV10": [-6.8, -3.0, -0.5], "rev-vdW-DF2": [-6.7, -3.0, -0.5], "optB88-vdW": [-7.0, -3.2, -0.6], "HSE06-D3(BJ)": [-6.8, -3.1, -0.5], "ωB97M-V": [-7.7, -3.8, -1.1], "spread": [1.0, 0.8, 0.6]}}, "loss_by_H₂": {"equation": "C₂H₅O* + H₂ → EtOH + H*", "note": "In r²SCAN+rVV10 its top is crossed far faster than this, and the rate is set by the escape of what leaves.", "reaction_energy_with_the_by_product_adsorbed_eV": {"r²SCAN+rVV10": 0.88, "rev-vdW-DF2": 0.9, "optB88-vdW": 0.94, "HSE06-D3(BJ)": 0.77, "ωB97M-V": 0.84, "spread": "0.17 eV (19%)"}, "reaction_energy_with_the_by_product_in_the_gas_eV": {"r²SCAN+rVV10": 2.04, "rev-vdW-DF2": 1.92, "optB88-vdW": 2.1, "HSE06-D3(BJ)": 1.9, "ωB97M-V": 2.07, "spread": "0.20 eV (10%)"}, "vibrations": "calculated", "log10_rate_per_molecule_per_second": {"r²SCAN+rVV10": [-16.7, -11.9, -8.7], "rev-vdW-DF2": [-15.1, -10.7, -7.8], "optB88-vdW": [-17.3, -12.5, -9.2], "HSE06-D3(BJ)": [-14.9, -10.5, -7.6], "ωB97M-V": [-16.9, -12.1, -9.0], "spread": [2.4, 2.0, 1.6]}}}}, "precursor_on_a_full_layer": {"Ru(0001)": {"note": "These take the layer as given, though r²SCAN+rVV10 doesn't show it to stay at 150 or 250 or 350 °C.", "doubts": ["Some of these results are doubtful; see the notes after them."], "whole_molecule": {"held_by": "no bond or hydrogen bond, going by distances", "shortest_distances_Å": {"its O to an inhibitor's H": 2.62}, "height_of_its_Ru_above_the_undisturbed_layer's_highest_heavy_atom_Å": 2.7, "bader_charge_of_the_bound_molecule_e": -0.02, "binding_energy_eV": {"r²SCAN+rVV10": -0.47, "rev-vdW-DF2": -0.37, "optB88-vdW": -0.57, "spread": "0.20 eV (43%)"}, "vibrations": "estimated", "desorption": {"log10_rate_constant_per_second": {"r²SCAN+rVV10": ["at once", "at once", "at once"], "rev-vdW-DF2": ["at once", "at once", "at once"], "optB88-vdW": [12.1, "at once", "at once"]}}}, "fastest_reaction_by_r²SCAN+rVV10_at_250_C": {"equation": "Ru(tmm)(CO)₃ → C₇H₅O₃Ru* + H*, by C–H scission", "doubts": ["Some of these results are doubtful; see the notes after them."], "sort": "scission of one of its C–H bonds", "lengths_at_its_top_Å": {"C–H, parting": 1.68}, "reaction_energy_eV": {"r²SCAN+rVV10": 0.02, "rev-vdW-DF2": 0.45}, "vibrations": "estimated", "log10_prefactor_per_second_at_250_C": 11.9, "notes_on_the_results": {"doubts": ["By r²SCAN+rVV10 at 250 °C its H could return within a second, so its rate holds only if that H is carried off.", "Its saddle wasn't followed down to the reactants and the products.", "The search moved inhibitors by up to 2.1 Å across the face, and the energies include that. No barrier to those moves was calculated, so the layer may block more than this shows."]}}, "notes_on_the_results": {"doubts": ["The whole precursor also has a lower state between the inhibitors. The rates don't wait in it, and so may be too high where it's cool."]}}, "ZrO₂": {"not_searched": ["The layer leaves no site for addition of the face's O–H to its tmm ligand and its Ru.", "The clean face's reaction Ru(tmm)(CO)₃ → RuC₇H₆O₃*, with new covalent bonds wasn't searched here."], "whole_molecule": {"held_by": "bonding of its O to the face's Zr", "shortest_distances_Å": {"its O to the face's Zr": 2.6}, "height_of_its_Ru_above_the_undisturbed_layer's_highest_heavy_atom_Å": 1.4, "bader_charge_of_the_bound_molecule_e": -0.02, "binding_energy_eV": {"r²SCAN+rVV10": -0.54, "rev-vdW-DF2": -0.38, "optB88-vdW": -0.67, "HSE06-D3(BJ)": -0.57, "ωB97M-V": -0.61, "spread": "0.29 eV (54%)"}, "vibrations": "estimated", "desorption": {"log10_prefactor_per_second_at_250_C": 16.8, "log10_rate_constant_per_second": {"r²SCAN+rVV10": [11.5, 12.6, "at once"], "rev-vdW-DF2": ["at once", "at once", "at once"], "optB88-vdW": [10.1, 11.4, 12.2], "HSE06-D3(BJ)": [11.1, 12.3, 13.0], "ωB97M-V": [10.7, 11.9, 12.7]}}}, "fastest_reaction_by_r²SCAN+rVV10_at_250_C": {"equation": "[C₂H₅O]* + Ru(tmm)(CO)₃ → [C₂H₅O]Ru(tmm)(CO)₂* + CO, where the inhibitor's group is in square brackets", "doubts": ["Its by-product was started where a simple model of dispersion holds it well, so it may bind more strongly elsewhere on the surface.", "Some of these results are doubtful; see the notes after them."], "sort": "an attack at a lone pair of the inhibitor's O", "lengths_at_its_top_Å": {"Ru–C, parting": 2.79, "Ru–O, forming": 3.62}, "reaction_energy_with_the_by_product_in_the_gas_eV": {"r²SCAN+rVV10": 1.35, "rev-vdW-DF2": 1.63, "optB88-vdW": 1.31, "HSE06-D3(BJ)": 1.28, "ωB97M-V": 1.02, "spread": "0.61 eV (45%)"}, "desorption_barrier_of_the_by_product_eV": {"r²SCAN+rVV10": 0.15, "rev-vdW-DF2": 0.13, "optB88-vdW": 0.19, "HSE06-D3(BJ)": 0.16, "ωB97M-V": 0.15, "spread": "0.06 eV (40%)"}, "vibrations": "estimated", "log10_prefactor_per_second_at_250_C": 12.3, "notes_on_the_results": {"doubts": ["Its saddle wasn't followed down to the reactants and the products."]}}}}, "precursor_on_a_layer_with_one_molecule_missing": {"Ru(0001)": {"note": "These take the layer as given, though r²SCAN+rVV10 doesn't show it to stay at 150 or 250 or 350 °C.", "whole_molecule": {"held_by": "no bond or hydrogen bond, going by distances", "shortest_distances_Å": {"its O to an inhibitor's H": 2.68}, "height_of_its_Ru_above_the_undisturbed_layer's_highest_heavy_atom_Å": 3.0, "bader_charge_of_the_bound_molecule_e": -0.01, "binding_energy_eV": {"r²SCAN+rVV10": -0.42, "optB88-vdW": -0.53}, "vibrations": "estimated", "desorption": {"log10_rate_constant_per_second": {"r²SCAN+rVV10": ["at once", "at once", "at once"], "rev-vdW-DF2": ["at once", "at once", "at once"], "optB88-vdW": [12.6, "at once", "at once"]}}}, "other_reactions": [{"equation": "Ru(tmm)(CO)₃ → C₇H₅O₃Ru* + H*, by C–H scission", "doubts": ["Its product was made from a whole precursor that had reached the metal, by moving one H atom, and no path to that form was searched.", "Some of these results are doubtful; see the notes after them."], "notes_on_the_results": {"doubts": ["The search moved inhibitors by up to 1.6 Å across the face, and the energies include that. No barrier to those moves was calculated, so the layer may block more than this shows."]}}], "notes_on_the_results": {"doubts": ["The whole precursor binds more strongly once it has entered between the inhibitors, which is listed as a reaction."]}}, "ZrO₂": {"doubts": ["Some of these results are doubtful; see the notes after them."], "not_searched": ["The clean face's reaction Ru(tmm)(CO)₃ → RuC₇H₆O₃*, with new covalent bonds wasn't searched here."], "whole_molecule": {"held_by": "bonding of its O to the face's Zr", "shortest_distances_Å": {"its O to the face's Zr": 2.58}, "height_of_its_Ru_above_the_undisturbed_layer's_highest_heavy_atom_Å": 1.1, "bader_charge_of_the_bound_molecule_e": -0.02, "binding_energy_eV": {"r²SCAN+rVV10": -0.85, "rev-vdW-DF2": -0.68, "optB88-vdW": -0.96, "HSE06-D3(BJ)": -0.89, "ωB97M-V": -0.91, "spread": "0.28 eV (33%)"}, "vibrations": "estimated", "desorption": {"log10_prefactor_per_second_at_250_C": 17.0, "log10_rate_constant_per_second": {"r²SCAN+rVV10": [8.0, 9.7, 10.9], "rev-vdW-DF2": [11.4, 12.3], "optB88-vdW": [6.7, 8.7], "HSE06-D3(BJ)": [7.5, 9.4, 10.6], "ωB97M-V": [7.3, 9.2, 10.4]}}}, "fastest_reaction_by_r²SCAN+rVV10_at_250_C": {"doubts": ["Some of these results are doubtful; see the notes after them."], "sort": "addition of the face's O–H to its tmm ligand and its Ru", "lengths_at_its_top_Å": {"O–H, parting": 0.99, "H–C, forming": 2.0, "Ru–O, forming": 2.22}, "vibrations": "estimated", "log10_prefactor_per_second_at_250_C": 11.5, "notes_on_the_results": {"doubts": ["A constrained structure stands in for its transition state, so its rate is rough.", "Its top is a structure with its reacting bonds held near the proposed lengths, since DFT's own scan from there met no smooth crest (a tenth of such scans rose by over 0.2 eV and then fell).", "Other bonds changed too, or an inhibitor was pushed up, and the energies include that."]}}, "notes_on_the_results": {"doubts": ["D3's coefficients for Ru switch near these structures, by a step of about 0.11 eV for each such atom, so HSE06-D3(BJ)'s values are less sure."]}}}, "comparison": {"about": "These are calculated steps on ideal slabs, and no forecast of whether or where a film grows, even where the methods agree. A rule that we built on such steps called 22 of 50 published cases of selective deposition rightly (44%), where always saying “no selectivity” gets 25. What follows comes from the same states as the rates above. The precursor's uptake is how often an empty site gains it for at least a second. Where the bound molecule stays that long, every collision is assumed to count, less any that a calculated saddle before that state turns back. Otherwise it's the collisions times the chance of its likeliest reaction that leaves its central atom there. It has a range where a product can fall back or carry that atom off, or where the whole molecule, if it ignored its neighbours, would fill most sites but leaves within a second, as the further step that uses that state up takes a second or no time. Where r²SCAN+rVV10 has a by-product leave within that second, its calculated exit is the further step, and gives no range. By our own criterion the inhibitor stays where a lone molecule takes the layer's form within 100 s at 100 Pa, and then can't return to the gas within a second. A form that loses an H to a metal, or an acidic one to a bare metallic nitride's N or a metal's adsorbed O (whose hop to the metal is assumed), stays instead unless it's over 0.2 eV uphill in free energy, with that H adsorbed or gone as H₂ at 0.1 Pa, and always where we lack the H's energy. The layer is then taken to be complete, unless heat removes one of its molecules, or takes one over the top of a scission on a metal (other than a β hydrogen's), within a second, which may only thin it, and the precursor then has no rate. Nor has it where a form that wouldn't last crosses such a top, or loses one of two fragments other than H, sooner than it returns to the gas. Otherwise, where no form stays the surface is taken to be clean, though a few molecules may still break there, and where only another form does, whose layer wasn't calculated, the precursor has no rate. A layer is full by our own cut-off on what a further molecule gains, and a missing molecule's site is as it was before the inhibitor came. Further bonds, cross-links and reactions of a molecule's leftover ligands are left out, and only a few sorts of loss were searched. A form that has given off a by-product is assumed not to return, though on a hydroxylated oxide it might, by taking a neighbouring OH's proton.", "the_inhibitor's_fate": {"Ru(0001)": {"r²SCAN+rVV10": ["thins or decomposes", "thins or decomposes", "thins or decomposes"], "rev-vdW-DF2": ["thins or decomposes", "thins or decomposes", "thins or decomposes"], "optB88-vdW": ["thins or decomposes", "thins or decomposes", "thins or decomposes"]}, "ZrO₂": {"r²SCAN+rVV10": ["stays", "stays", "stays"], "rev-vdW-DF2": ["stays", "stays", "stays"], "optB88-vdW": ["stays", "stays", "stays"], "HSE06-D3(BJ)": ["stays", "stays", "stays"], "ωB97M-V": ["stays", "stays", "stays"]}}, "log10_of_the_precursor's_uptake_on_Ru(0001)_over_that_on_ZrO₂": {"without the inhibitor": {"r²SCAN+rVV10": ["5.7 to 10.3", "5.6 to 11.6", "5.5 to 11.1"], "rev-vdW-DF2": ["7.9 to 12.4", "7.3 to 13.4", "6.9 to 12.9"], "optB88-vdW": ["5.9 to 9.1", "5.7 to 10.7", "5.6 to 10.6"], "spread": [3.3, 2.7, 2.3]}}, "at_250_C": {"the inhibitor": "By r²SCAN+rVV10, on Ru(0001) the inhibitor thins or decomposes, and on ZrO₂ it stays. On Ru(0001) the layer's form lasts only if the H that it loses is carried off. On Ru(0001) heat removes a better-held molecule of the layer in about 10^-6 s (C₂H₅O* → C₂H₄O + H*, +1.3 eV). What that leaves can differ from the calculated gap.", "without the inhibitor": "By r²SCAN+rVV10, on Ru(0001) the precursor binds by 4.2 eV and stays, and is assumed to be taken up at every collision, which is an upper limit, as any barrier on its way in is left out. On Ru(0001) its bound state already has a bond far longer than in the gas, and so is partly reacted. On ZrO₂ the precursor is taken up by reacting (O–H* + Ru(tmm)(CO)₃ → O–Ru(CO)₃(tmm·H)*), at about 10^-7 s⁻¹, or at about 10^-1 s⁻¹ if the product of another path (Ru(tmm)(CO)₃ → RuC₇H₆O₃*, with new covalent bonds), which can fall back, is used up at once. On ZrO₂ that reaction may have an easier way than the one that is given, so the rate may be too low. Its calculated uptake is at least tenfold faster on Ru(0001) by all 3 methods."}}, "run_times": {"about": "Measured hours of all the calculations that this pair draws on, most of which other records share. A card is a GPU.", "programs": ["dft", "dft", "PET-MAD-S 1.6.0", "dft-python", "simple-dftd3 1.7"], "r²SCAN+rVV10": {"core_hours": 2049.54, "card_hours": 0.29}, "rev-vdW-DF2": {"core_hours": 298.9}, "optB88-vdW": {"core_hours": 299.53}, "HSE06-D3(BJ)": {"core_hours": 166.2, "card_hours": 0.1}, "ωB97M-V": {"core_hours": 560.97, "card_hours": 0.25}, "searches, and other runs": {"core_hours": 1028.22, "card_hours": 0.47}}}